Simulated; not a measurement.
{"formula": "CuHg2GaTe4", "space_group": "I-42m", "property": "vacancy", "of": {"defect": "Hg vacancy", "charge": 0}, "method": {"name": "r²SCAN+rVV10 supercell, relaxed in a fixed cell", "program": "dft", "known_error": "In 25 pure metals the vacancy's energy was 0.3 eV from the measured one on average and up to 1.1 eV off, and five vacancies other than O's in compounds with a gap were 0.2 to 1.1 eV too low; no alloy or metallic compound was checked, and of magnetic compounds only two oxides, whose O vacancies were 0.3 and 0.9 eV too high."}, "notes": ["It is in a supercell of 48 atoms that repeats every 11.7 Å.", "In the compound the chemical potential of Hg is at most its element's, and wherever it is lower, the vacancy costs less by as much.", "This functional tends to spread holes that may really be localised, with a distortion and a deep level, and no starting structure was made to localise a single one.", "Only the neutral defect was calculated, though in a crystal with a gap a charged one may cost less.", "The values leave out spin–orbit coupling.", "The remaining notes are on the crystal's structure and ground state.", "r²SCAN+rVV10 puts Cu's and Ag's filled d levels too high, so such a compound's gap is typically 0.6 to 1.1 eV too narrow, and can close."], "caution": "Some of these results are doubtful; see the notes after them.", "values": {"formation_energy_with_its_atom_put_in_its_element_eV": 0.51, "the_same_with_no_atom_moved_eV": 1.3, "element_as": "solid Hg (space group R-3m)", "change_of_net_moment_muB": 0.0}, "structure": {"cell": {"a": 6.214, "c": 12.686}, "sites": [["Cu", "2a", 0, 0, 0], ["Hg", "4d", 0, 0.5, 0.25], ["Ga", "2b", 0, 0, 0.5], ["Te", "8i", 0.245, 0.245, 0.1117]], "relaxed_in": "r²SCAN+rVV10", "starting_structure": "a calculated one, made by putting other elements into a structure from the Materials Project or the Crystallography Open Database and relaxing it with the learned potential PET-OMat"}, "ground_state": {"method": "r²SCAN+rVV10", "program": "dft", "energy_above_hull_meV_per_atom": 13, "magnetic_order": "none"}, "notes_on_the_results": {"notes": ["Relaxing moves the nearest atoms: 4 Te by 0.31 Å inwards.", "The crystal's gap in r²SCAN+rVV10 is 0.08 eV, and the vacancy leaves 2.0 holes in the valence band or near it. Electrons or holes crowd the band of so small a cell, and an estimate of that, 0.44 eV, has been taken off the energy. Even so, the vacancy's energy can lie 0.5 eV from a lone one's.", "A learned potential (PET-OMat) gave DFT its first guess, and found no other low minimum by pushing the atoms around this vacancy. From the undistorted crystal, DFT reached the same energy. Two further starting structures for DFT had a new bond between two of the vacancy's anions. Those gave no clearly lower form. Also relaxed: the same site from a starting structure with bonded anions, 1.06 eV higher (its largest move is Te's 0.74 Å and its shortest new contact is Te–Te at 2.94 Å).", "The remaining notes are on the crystal's structure and ground state.", "Another structure of this formula, one from Alexandria in space group I-4, lies 13 meV per atom below the crystal."]}, "run_times": {"this_property": ["The learned potential PET-OMat, relaxations of a supercell with a vacancy (47 atoms, 1 defect position): 38 s on 16 vCPUs (AMD EPYC).", "r²SCAN+rVV10 relaxation in a fixed cell, 5 runs (12 k-points): from 1.8 min (47 atoms, 5 steps) to 2.7 min (47 atoms, 8 steps) on 16 vCPUs (Intel Xeon), summing to 10 min.", "r²SCAN+rVV10 single point, 10 runs (47 atoms): from 54 s (12 k-points) to 6.9 min (120 k-points) on 16 vCPUs, summing to 24 min.", "r²SCAN+rVV10 single point, 2 runs (8 atoms): 21 s (72 k-points) and 3.1 min (720 k-points) on 4 vCPUs (Intel Xeon 6975P-C).", "Together these used 9.4 vCPU-hours.", "Its runs, timed or not, include those on the perfect crystal, but not any shared ones behind its element's energy."]}}